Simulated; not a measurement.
{"formula": "ScVO2Br2", "space_group": "Pmm2", "property": "band gap", "method": {"name": "HSE06, without phonons or spin–orbit coupling", "program": "dft", "known_error": "In our tests on seven magnetic oxides of Ti or V, HSE06's gap was 0.9 to 2.2 eV wider than the measured one."}, "notes": ["Whether the gap is direct is judged in the zone of the magnetic cell, which is twice as large as the crystal's primitive cell and folds its bands.", "Excitations within a partly filled d shell can absorb light far below this gap.", "The remaining notes are on the crystal's structure and ground state.", "r²SCAN+U+rVV10 can choose the wrong magnetic order, or give one to a crystal that really has none."], "values": {"band_gap_eV": 2.65, "gap_type": "indirect", "least_direct_gap_eV": 2.76, "sizes_of_the_largest_moments_within_atomic_spheres_μB": {"V": 1.56}}, "structure": {"cell": {"a": 3.494, "b": 3.847, "c": 8.521}, "sites": [["Sc", "1a", 0, 0, 0], ["V", "1d", 0.5, 0.5, 0.2135], ["O", "1b", 0, 0.5, 0.0749], ["O", "1c", 0.5, 0, 0.1456], ["Br", "1b", 0, 0.5, 0.4289], ["Br", "1c", 0.5, 0, 0.7668]], "relaxed_in": "r²SCAN+U+rVV10 (U = 1 eV on V)", "starting_structure": "a calculated one from the Open Quantum Materials Database"}, "ground_state": {"method": "r²SCAN+U+rVV10", "program": "dft", "energy_above_hull_meV_per_atom": 16, "band_gap_eV": 1.26, "magnetic_order": "antiferromagnetic"}, "run_times": {"this_property": ["HSE06 single point with band energies (12 atoms, 32 k-points, bands at 2 k-points, spin-polarised): 42 s on 16 vCPUs (AMD EPYC)."]}}